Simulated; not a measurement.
{"formula": "C20H20N4", "space_group": "P-1", "property": "band gap", "method": {"name": "HSE06, without phonons or spin–orbit coupling, but for the values that name the coupling", "program": "dft", "known_error": ""}, "notes": ["Coordinates of k are in the reciprocal axes of the conventional cell."], "structure": {"cell": {"a": 6.037, "b": 7.04, "c": 9.964, "alpha": 79.33, "beta": 75.23, "gamma": 79.34}, "sites": [["C", "2i", 0.0651, 0.2218, 0.0478], ["C", "2i", 0.1024, 0.2251, 0.7996], ["C", "2i", 0.135, 0.7136, 0.1811], ["C", "2i", 0.1733, 0.7138, 0.9339], ["C", "2i", 0.1702, 0.1825, 0.1645], ["C", "2i", 0.2013, 0.1913, 0.9151], ["C", "2i", 0.2569, 0.1963, 0.6583], ["C", "2i", 0.2707, 0.6836, 0.049], ["C", "2i", 0.2646, 0.5362, 0.5651], ["C", "2i", 0.4122, 0.6986, 0.5134], ["H", "2i", 0.1251, 0.5739, 0.6543], ["H", "2i", 0.1522, 0.1889, 0.5837], ["H", "2i", 0.2173, 0.6903, 0.2691], ["H", "2i", 0.1832, 0.5209, 0.4809], ["H", "2i", 0.2793, 0.6908, 0.831], ["H", "2i", 0.3061, 0.8345, 0.4804], ["H", "2i", 0.373, 0.0579, 0.6677], ["H", "2i", 0.3849, 0.1385, 0.9016], ["H", "2i", 0.4549, 0.6368, 0.0363], ["H", "2i", 0.4847, 0.7227, 0.5992], ["N", "2i", 0.2577, 0.149, 0.2588], ["N", "2i", 0.4023, 0.3514, 0.6065]], "relaxed_in": "r²SCAN+rVV10", "starting_structure": "a measured one from the Crystallography Open Database"}, "values": {"band_gap_eV": 3.78, "gap_type": "indirect", "valence_top_at": "zone-boundary point k = (0.5, 0, 0.5)", "conduction_bottom_at": "zone-boundary point k = (0.5, 0.5, 0.5)", "least_direct_gap_eV": 3.82, "least_direct_gap_at": "zone-boundary point k = (0.5, 0.5, 0.5)", "band_gap_with_spin_orbit_eV": 3.78}, "ground_state": {"method": "r²SCAN+rVV10", "program": "dft", "energy_above_hull_meV_per_atom": 204, "band_gap_eV": 2.76, "magnetic_order": "none"}, "notes_on_the_results": {"notes": ["Spin–orbit coupling doesn't change the gap in r²SCAN on this structure, and so is taken not to change HSE06's."]}, "run_times": {"this_property": ["HSE06 single point with band energies (44 atoms, 24 k-points, bands at 4 k-points): 24 s on 16 vCPUs (Intel Xeon).", "r²SCAN single point, 2 runs (44 atoms): 6 s (24 k-points) and 14 s (96 k-points) on 16 vCPUs (Intel Xeon).", "r²SCAN single point with band energies, 3 runs (44 atoms, 24 k-points): from 10 s (bands at 15 k-points) to 19 s (bands at 115 k-points) on 16 vCPUs (Intel Xeon), summing to 40 s.", "r²SCAN+SOC single point with band energies (44 atoms, 24 k-points, with a search for the band edges over many further k-points): 22 s on 16 vCPUs (Intel Xeon).", "Together these used 28 vCPU-minutes.", "Of these, the runs added for a study of the band edges with spin–orbit coupling (methods run: r²SCAN, r²SCAN+SOC) used 22 vCPU-minutes.", "A calculation may also rest on runs that weren't added for it."]}}